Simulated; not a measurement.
{"formula": "Li4CrW3O12", "space_group": "P1", "property": "band gap", "method": {"name": "HSE06, without phonons or spin–orbit coupling", "program": "dft", "known_error": "In our tests on 44 magnetic insulators of 3d metals, HSE06 missed the measured gap, mostly an edge of absorption, by 0.7 eV on average, and was usually too wide."}, "notes": ["Whether the gap is direct is judged in the zone of the magnetic cell, which is twice as large as the crystal's primitive cell and folds its bands.", "Spin–orbit coupling, which is left out, may change this gap.", "An atomic sphere holds only a third to three quarters of a 4d or 5d ion's spin.", "The remaining notes are on the crystal's structure and ground state.", "The gap in r²SCAN+U may be too narrow, but a U on Mo or W can also open a gap in a crystal that is really a metal.", "The magnetic orders were compared without spin–orbit coupling, which is strong on W, and can change which is lowest.", "r²SCAN+U can choose the wrong magnetic order, or give one to a crystal that really has none."], "caution": "Some of these results are doubtful; see the notes after them.", "structure": {"cell": {"a": 5.05, "b": 5.383, "c": 7.423, "alpha": 94.54, "beta": 90.29, "gamma": 90.03}, "sites": [["Li", "1a", 0, 0, 0], ["Li", "1a", 0.004, 0.106, 0.4177], ["Li", "1a", 0.4893, 0.4645, 0.0068], ["Li", "1a", 0.5122, 0.4678, 0.481], ["Cr", "1a", 0.5026, 0.0542, 0.1987], ["W", "1a", -0.0092, 0.5546, 0.7229], ["W", "1a", 0.0128, 0.5638, 0.2233], ["W", "1a", 0.4998, 0.0462, 0.6989], ["O", "1a", 0.1323, 0.5558, 0.4557], ["O", "1a", 0.1781, 0.8592, 0.762], ["O", "1a", 0.1914, 0.2624, 0.1413], ["O", "1a", 0.298, 0.7454, 0.1364], ["O", "1a", 0.3015, 0.3733, 0.7626], ["O", "1a", 0.3882, 0.0716, 0.4578], ["O", "1a", 0.6154, 0.0669, 0.9398], ["O", "1a", 0.6925, 0.7317, 0.6353], ["O", "1a", 0.7047, 0.369, 0.2567], ["O", "1a", 0.8178, 0.2559, 0.6306], ["O", "1a", 0.8198, 0.8625, 0.2517], ["O", "1a", 0.867, 0.5598, 0.9515]], "relaxed_in": "r²SCAN+U (U = 1 eV on Cr and 3 eV on W)", "starting_structure": "a calculated one from the Alexandria database"}, "values": {"band_gap_eV": 1.06, "gap_type": "indirect", "least_direct_gap_eV": 1.17, "band_gap_with_spin_orbit_eV": null, "sizes_of_the_largest_moments_within_atomic_spheres_μB": {"Cr": 2.42, "W": 0.35}}, "ground_state": {"method": "r²SCAN+U", "program": "dft", "energy_above_hull_meV_per_atom": 35, "band_gap_eV": 1.23, "band_gap_with_spin_orbit_eV": 1.14, "magnetic_order": "antiferromagnetic"}, "notes_on_the_results": {"notes": ["HSE06 can hold up moments and open a false gap in a compound of a 4d or 5d metal that is really a metal, as many ruthenates and molybdates are.", "HSE06 with spin–orbit coupling isn't set up here for magnets. The change that the coupling makes in r²SCAN+U would leave a gap of 0.97 eV, but what it does to this partly filled shell there needn't hold in HSE06.", "The remaining notes are on the crystal's structure and ground state.", "Learned potentials relaxed some other structures of this formula and put them higher, and DFT didn't calculate them, so one may still be lower."]}, "run_times": {"this_property": ["HSE06 single point with band energies, 2 runs (40 atoms, 18 k-points, bands at 6 k-points, spin-polarised): 77 s to 3.4 min each on 16 vCPUs.", "PBEsol+U single point, 2 runs (40 atoms, 8 k-points, spin-polarised): 17 to 29 s each on 4 vCPUs.", "PBEsol+U search for the lowest filling of the orbitals (40 atoms, 8 k-points, spin-polarised, light settings): 3.6 min on 4 vCPUs (Intel Xeon).", "Together these used 92 vCPU-minutes."]}}